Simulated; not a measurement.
{"series": "Loss of a proton from In(III) with n × 1,2,4-triazole, at a net charge of +3", "what_changes": "the number of ligands, n", "about": "These values are gathered from the members' own records, and the series may have further members that aren't given here. A pair of members is compared in the methods that have both. The methods disagree on it if two put it in opposite orders, each by more than any stated margin, and it's otherwise too close to tell if one is within that margin. Signs are counted likewise. A percentage is null where the mean size is within the margin. Agreement between methods doesn't show that they're right.", "quantities": [{"quantity": "pKa, with 12 outer waters", "methods_and_checks": ["Single points in def2-TZVPD and SMD water, with any CCSD(T) in a local approximation (DLPNO) and near its basis limit, on B3LYP-D4's structures and vibrations of the lowest forms that a learned potential proposed, at 25 °C. Any CCSD(T) has ωB97M-V's outer waters. All methods share their arrangements, which scatter by about 6 kJ/mol a solute, so small differences between members may be chance. Against 183 pKa values of complexes and oxoacids that were measured, or follow from measured constants, ωB97M-V's values with 12 outer waters were 1.6 powers of ten off on average (26% of their mean size), with a mean error of −0.3. The other methods' average misses were: PBE0-D3(BJ) 2.2, r²SCAN-D4 2.6, CCSD(T) 2.1 (on 81). Between like-charged cases that differ only in the ion or the ligand, the 1548 changes were off by 55% of their measured mean size, and 90% of the 1221 of a power of ten or more had the right sign. Within one oxidation state, the 563 changes were off by 80% of their measured mean size, and 85% of the 362 of a power of ten or more had the right sign. The check of ωB97M-V, whose marks were 2 powers of ten, 50% and 85%, was missed. "], "members": [{"member": "n = 1", "note": "[In(C₂H₃N₃)(H₂O)₅]³⁺ ⇌ [In(C₂H₃N₃)(OH)(H₂O)₄]²⁺ + H⁺. Its record lists a doubt.", "ωB97M-V": 3.7, "PBE0-D3(BJ)": 3.7, "r²SCAN-D4": 3.1, "CCSD(T)": 3.3}, {"member": "n = 2", "note": "[In(C₂H₃N₃)₂(H₂O)₄]³⁺ ⇌ [In(C₂H₃N₃)₂(OH)(H₂O)₃]²⁺ + H⁺.", "ωB97M-V": 3.8, "PBE0-D3(BJ)": 3.4, "r²SCAN-D4": 2.4}], "agreement": {"margin": 0.5, "all methods": {"on_each_member's_sign": {"agree": 2, "disagree": 0}, "on_each_pair's_order": {"agree": 0, "disagree": 0, "too_close_to_tell": 1}}, "PBE0-D3(BJ) against ωB97M-V": {"on_each_member's_sign": {"agree": 2, "disagree": 0}, "on_each_pair's_order": {"agree": 0, "disagree": 0, "too_close_to_tell": 1}, "mean_difference": -0.2, "mean_absolute_difference_as_percent_of_the_mean_size": 5.3, "mean_absolute_difference_in_changes_between_members_as_percent_of_their_mean_size": null}, "r²SCAN-D4 against ωB97M-V": {"on_each_member's_sign": {"agree": 2, "disagree": 0}, "on_each_pair's_order": {"agree": 0, "disagree": 0, "too_close_to_tell": 1}, "mean_difference": -1.0, "mean_absolute_difference_as_percent_of_the_mean_size": 26.7, "mean_absolute_difference_in_changes_between_members_as_percent_of_their_mean_size": null}}}, {"quantity": "pKa, with no outer waters", "methods_and_checks": ["Single points in def2-TZVPD and SMD water, with any CCSD(T) in a local approximation (DLPNO) and near its basis limit, on B3LYP-D4's structures and vibrations of the lowest forms that a learned potential proposed, at 25 °C. Each species' form was chosen by ωB97M-V, allowing for outer waters, and so needn't be its lowest without them, or in another method. Against 184 pKa values of complexes and oxoacids that were measured, or follow from measured constants, ωB97M-V's values with no outer waters were 3.7 powers of ten off on average (61% of their mean size), with a mean error of −1.6. The other methods' average misses were: PBE0-D3(BJ) 3.7, r²SCAN-D4 3.6, LC-ωPBE-D3(BJ) 3.8, CCSD(T) 4.3 (on 98). Between like-charged cases that differ only in the ion or the ligand, the 1583 changes were off by 91% of their measured mean size, and 87% of the 1256 of a power of ten or more had the right sign. Within one oxidation state, the 564 changes were off by 118% of their measured mean size, and 85% of the 363 of a power of ten or more had the right sign. The check of ωB97M-V, whose marks were 2 powers of ten, 50% and 85%, was missed. "], "members": [{"member": "n = 1", "note": "[In(C₂H₃N₃)(H₂O)₅]³⁺ ⇌ [In(C₂H₃N₃)(OH)(H₂O)₄]²⁺ + H⁺. Its record lists a doubt.", "ωB97M-V": -1.8, "PBE0-D3(BJ)": 0.7, "r²SCAN-D4": -0.8, "LC-ωPBE-D3(BJ)": 1.1, "CCSD(T)": -0.6}, {"member": "n = 2", "note": "[In(C₂H₃N₃)₂(H₂O)₄]³⁺ ⇌ [In(C₂H₃N₃)₂(OH)(H₂O)₃]²⁺ + H⁺.", "ωB97M-V": -1.0, "PBE0-D3(BJ)": 1.6, "r²SCAN-D4": 0.1, "LC-ωPBE-D3(BJ)": 2.0}], "agreement": {"margin": 0.5, "all methods": {"on_each_member's_sign": {"agree": 0, "disagree": 2}, "on_each_pair's_order": {"agree": 1, "disagree": 0}}, "PBE0-D3(BJ) against ωB97M-V": {"on_each_member's_sign": {"agree": 0, "disagree": 2}, "on_each_pair's_order": {"agree": 1, "disagree": 0}, "mean_difference": 2.55, "mean_absolute_difference_as_percent_of_the_mean_size": 182.1, "mean_absolute_difference_in_changes_between_members_as_percent_of_their_mean_size": 12.5}, "r²SCAN-D4 against ωB97M-V": {"on_each_member's_sign": {"agree": 1, "disagree": 0, "too_close_to_tell": 1}, "on_each_pair's_order": {"agree": 1, "disagree": 0}, "mean_difference": 1.05, "mean_absolute_difference_as_percent_of_the_mean_size": 75.0, "mean_absolute_difference_in_changes_between_members_as_percent_of_their_mean_size": 12.5}, "LC-ωPBE-D3(BJ) against ωB97M-V": {"on_each_member's_sign": {"agree": 0, "disagree": 2}, "on_each_pair's_order": {"agree": 1, "disagree": 0}, "mean_difference": 2.95, "mean_absolute_difference_as_percent_of_the_mean_size": 210.7, "mean_absolute_difference_in_changes_between_members_as_percent_of_their_mean_size": 12.5}}}]}